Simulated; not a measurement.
{"formula": "K2MnCr2S6", "space_group": "C2/m", "property": "magnetic ordering temperature, exchange couplings and magnons", "method": {"name": "r²SCAN fit to collinear orders' energies, with a classical Monte Carlo", "program": "The DFT code and UppASD 6.0.2", "known_error": "On insulators in our tests, it came within a quarter of the measured ordering temperature for 8 of 17, and was mostly too high."}, "notes": ["These values belong to the calculated collinear order, which may well not be the real one, and another order would have others.", "The couplings are from the energies of collinear orders, with the relaxed crystal held. 21 runs were made, in cells of up to 22 atoms. The k-meshes have 24 to 45 points.", "The model leaves out anisotropy, which can hold a collinear order against a small gain.", "The Curie–Weiss temperature is much rougher than an ordering temperature, and can have the wrong sign where couplings compete.", "A coupling's neighbours are the number of such pairs that an atom of its first site has, on average.", "With the same couplings, quantum spins S would have mean-field and Curie–Weiss temperatures (S + 1)/S times as large as these classical ones.", "For Cr, Mn, Fe and Ni, r²SCAN's couplings are about 1.2 to 2.2 times too strong (judging by Alaei et al., arXiv:2504.15764). Classical spins order too low, which partly hides that in the temperature.", "The remaining notes are on the crystal's structure and ground state.", "r²SCAN can choose the wrong magnetic order, or give one to a crystal that really has none."], "caution": "Some of these results are doubtful; see the notes after them.", "structure": {"cell": {"a": 6.114, "b": 10.579, "c": 7.625, "beta": 105.77}, "sites": [["K", "4g", 0, 0.1681, 0], ["Mn", "2c", 0, 0, 0.5], ["Cr", "4h", 0, 0.3327, 0.5], ["S", "4i", 0.27, 0, 0.3255], ["S", "8j", 0.2239, 0.1632, 0.6745]], "relaxed_in": "r²SCAN", "starting_structure": "a calculated one from the Alexandria database"}, "values": {"curie_temperature_K": null, "mean_field_temperature_K": null, "curie_weiss_temperature_K": 212, "model_keeps_the_order": false, "magnon_bandwidth_meV": null, "mean_spins_with_what_they_induce_μB": {"Mn": 3.0, "Cr": 3.0}, "chief_couplings": [{"pair": "Cr–Cr", "distance_Å": 3.52, "neighbours": 2, "J_meV": 7.0}, {"pair": "Cr–Cr", "distance_Å": 3.54, "neighbours": 1, "J_meV": 6.8}, {"pair": "Cr–Cr", "distance_Å": 6.11, "neighbours": 2, "J_meV": 0.3}, {"pair": "Cr–Cr", "distance_Å": 6.11, "neighbours": 4, "J_meV": 0.2}, {"pair": "Cr–Cr", "distance_Å": 7.04, "neighbours": 1, "J_meV": -11.3}, {"pair": "Mn–Cr", "distance_Å": 3.53, "neighbours": 6, "J_meV": 13.9}, {"pair": "Mn–Cr", "distance_Å": 7.06, "neighbours": 4, "J_meV": -3.2}, {"pair": "Mn–Mn", "distance_Å": 6.11, "neighbours": 4, "J_meV": 0.28}]}, "ground_state": {"method": "r²SCAN", "program": "dft", "energy_above_hull_meV_per_atom": 3, "magnetic_order": "ferromagnetic", "kind_of_order_is_decided_in_this_method": false}, "notes_on_the_results": {"notes": ["They are fitted to E = −Σ J e·e over pairs of unit vectors, so a positive J favours parallel spins. There are 11 couplings, out to 7.6 Å, which take in those of longer bonds. Of the couplings, 2 are too small to tell from none, and taken as none. The fit has no separate term for 2 bonds within that reach, the shortest at 7.06 Å, so their couplings are either missing or taken in by others. The fit misses the energies by 0.11 meV per spin, where those energies span 48 meV per spin.", "All of one atom's couplings add up to: Mn +71.9, Cr +46.4 meV.", "Cooled in UppASD, the model ends in a spiral or canted state, 0.96 meV per spin below this order. That gain is 3.4% of the cooled state's energy. In that state the Mn–Cr pairs at 3.53 Å that are parallel in this order have a mean cosine of +0.86, and the Cr–Cr pairs at 7.04 Å that are parallel in this order have a mean cosine of −0.27.", "In a classical Monte Carlo (UppASD) the cooled state orders at 51 K, against 221 K in mean field. Since that state isn't the collinear order that was calculated, neither of its temperatures is given as a value. In one direction its order has next to no stiffness, since its layers or chains are hardly coupled or since couplings cancel, and a lone layer or chain of such spins never quite orders. So the Monte Carlo's figure is only an estimate: the temperature at which the order spreads across the finite sample that was simulated, or across one of its layers. Whether and where the real crystal orders would depend on its anisotropy and on quantum fluctuations, which are left out.", "The remaining notes are on the crystal's structure and ground state.", "The magnetic order is undecided, since the lowest states are too close to rank with confidence.", "The gap depends on the order: in r²SCAN and on the same k-points, another state, with opposed spins and no net moment, has a gap that is 0.08 eV wider.", "Without a U, the gap in r²SCAN of a compound with moments on an open d shell can be several times too narrow."]}, "run_times": {"this_property": ["r²SCAN single point, 18 runs (22 atoms, spin-polarised): from 6 s to 22 s (both of those: 24 k-points) on 16 vCPUs, summing to 3.8 min.", "r²SCAN single point, 3 runs (11 atoms, 45 k-points, spin-polarised): 15 to 22 s each on 4 vCPUs (Intel Xeon), summing to 55 s.", "UppASD, classical Heisenberg Monte Carlo temperature scan with the model's ground state (3 spins and 22 couplings per cell, supercells of some thousands of spins): 64 s on 16 vCPUs (Intel Xeon).", "Together these used 82 vCPU-minutes."]}}